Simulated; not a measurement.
{"formula": "ThOSe", "space_group": "P4/nmm", "property": "relaxed structure and ground state", "method": {"name": "PBE", "program": "VASP 6.6.1", "in_general": "The crystal is relaxed with density functional theory in VASP, a plane-wave PAW code, using PBE, a GGA functional, with spin. DFT starts from a learned potential's guess (PET-MAD or PET-OMat) where that lies near the starting structure, and from the starting structure too where the guess goes far. A few collinear magnetic orders are tried wherever a moment survives, and the relaxation keeps the starting symmetry unless such an order lowers it. All this is at 0 K, for perfectly ordered crystals, without zero-point energy, spin–orbit coupling, a Hubbard U or long-range dispersion forces. VASP gives the energies, forces and stresses, and our own optimiser moves the atoms and the cell, with the stress corrected for the finite cutoff."}, "notes": ["Thorium has no stable isotope, so this crystal is radioactive."], "values": {"volume_Å3_per_atom": 19.35, "density_g_per_cm3": 9.35, "formation_energy_eV_per_atom": -2.903, "band_gap_eV": 0.8, "least_direct_gap_eV": 0.8, "magnetic_order": "none"}, "structure": {"origin_choice": 2, "cell": {"a": 4.041, "c": 7.111}, "sites": [["Th", "2c", 0.25, 0.25, 0.1875], ["O", "2a", 0.75, 0.25, 0], ["Se", "2c", 0.25, 0.25, 0.6363]], "relaxed_in": "PBE", "starting_structure": "a measured one from the Crystallography Open Database", "before_relaxation": {"space_group": "P4/nmm", "origin_choice": 2, "cell": {"a": 4.018, "c": 7.02}, "sites": [["Th", "2c", 0.25, 0.25, 0.1896], ["O", "2a", 0.75, 0.25, 0], ["Se", "2c", 0.25, 0.25, 0.6367]]}}, "measured": ["Measured at 100 K: a = 4.018 Å and c = 7.020 Å (Koscielski et al., Inorganic Chemistry, 2012; COD 4329800). The relaxed volume is 2.5% larger. In the measured cell, the relaxed fractional coordinates put every atom within 0.02 Å of its measured place."], "notes_on_the_results": {"notes": ["Relaxed ThOSe: space group P4/nmm, 6 atoms in the primitive cell, 19.35 Å³ per atom, 9.35 g/cm³", "Neighbours: Th has 4 O at 2.42 Å and 5 Se (4 at 3.12 and 1 at 3.19 Å) [1 more Se at 3.92 Å]. O has 4 Th at 2.42 Å. Se has 5 Th (4 at 3.12 and 1 at 3.19 Å). The shortest Th–Th distance is 3.91 Å.", "Formation energy: −2.903 eV per atom, from fcc Th (space group Fm-3m), O₂ molecules and trigonal Se (space group P3_121).", "Magnetism: no moments survive from a start with parallel spins.", "Band gap (PBE): 0.80 eV, direct, at Γ."]}, "run_times": {"this_calculation": ["VASP, PBE single point, 3 runs (6 atoms): from 20 s (192 k-points) to 27 s (75 k-points, spin-polarised, light settings) on 16 vCPUs (Intel Xeon), summing to 70 s.", "The learned potential PET-OMat, finite-difference Hessian to precondition DFT's relaxation (6 atoms): 9 s on 4 vCPUs (AMD EPYC).", "VASP, PBE relaxation (6 atoms, 96 k-points, 3 steps): 41 s on 16 vCPUs (AMD EPYC).", "VASP, PBE single point with band energies (6 atoms, 192 k-points, bands at 126 k-points): 51 s on 16 vCPUs (Intel Xeon).", "Together these used 44 vCPU-minutes."]}}